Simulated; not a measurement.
{"formula": "Co2C", "space_group": "Pnnm", "property": "surface energy and work function", "of": {"face": "(1 1 0)", "termination": "Co, with Co at 0.94 Å and 2 C at 1.21 Å beneath it as cut"}, "method": {"name": "r²SCAN on a slab", "program": "dft", "known_error": "In our r²SCAN tests on four faces of Fe and Ni, work functions were 0.25 to 1.0 eV too low, and Fe's mean surface energy matched measurement; other magnets' are untested."}, "notes": ["The slab was started in the crystal's magnetic order, and no other was tried at the face.", "The surface stress is rough: in our test on one face of a metal, it went from 0.8 to 1.9 N/m with the mesh and the thickness.", "The moments are sizes, for each element's outermost atoms, however deep those lie. Each is within a sphere whose radius is about 0.4 of its atom's shortest bond, so a change in that bond at the face changes the value by that alone.", "The cut breaks 56.9 Co–Co (2.60 to 2.72 Å) and 11.4 Co–C (1.89 Å) bonds per nm², for the two new faces together.", "The slab is bare and stoichiometric. A learned potential (PET-OMat) chose its cut and starting positions, from which r²SCAN relaxed it. A reconstruction may have been missed, and no other thickness was tried.", "The remaining notes are on the crystal's structure and ground state.", "r²SCAN puts the magnetic metals Cr, Fe and Co too low in energy beside many of their compounds, so one that has been made can seem unstable, most of all where that element is among its competing phases.", "r²SCAN can give a metal moments that are too large, or that the real one lacks, and can choose the wrong order."], "structure": {"cell": {"a": 4.293, "b": 4.41, "c": 2.855}, "sites": [["Co", "4g", 0.2591, 0.3469, 0], ["C", "2a", 0, 0, 0]], "relaxed_in": "r²SCAN", "starting_structure": "a measured one from the Crystallography Open Database", "slab": {"atoms": 24, "thickness_A": 12.3, "surface_cell": {"a": 2.85, "b": 6.15, "gamma": 90.0}}}, "values": {"surface_energy_J_per_m2": 2.06, "work_function_eV": 4.08, "tensile_surface_stress_averaged_over_directions_N_per_m": 2.5, "outer_atoms_move_out_from_slab_middle_A": {"Co": 0.0}, "moment_within_spheres_of_topmost_atoms_μB": {"Co": 1.54}, "their_moment_within_spheres_in_the_crystal_μB": {"Co": 0.69}}, "ground_state": {"method": "r²SCAN", "program": "dft", "energy_above_hull_meV_per_atom": 251, "magnetic_order": "antiferromagnetic"}, "run_times": {"this_property": ["The learned potential PET-OMat, first guess at the structure, which DFT may not use (6 atoms): 10 s on 4 vCPUs (Intel Xeon).", "The learned potential PET-OMat, screening and relaxations of candidate slabs, 3 runs (at most 96 atoms): from 28 s (1 face) to 2.9 min (14 faces) on 16 vCPUs (Intel Xeon), summing to 4.0 min.", "r²SCAN relaxation in a fixed cell, 3 runs (spin-polarised, cell with vacuum): from 6.0 min (18 atoms, 117 k-points, 5 steps) to 22 min (30 atoms, 63 k-points, 5 steps) on 16 vCPUs (AMD EPYC), summing to 38 min.", "r²SCAN single point, 6 runs (spin-polarised): from 98 s (6 atoms, 3,705 k-points) to 12 min (30 atoms, 143 k-points, cell with vacuum) on 16 vCPUs, summing to 31 min.", "Together these used 19 vCPU-hours.", "These runs were for 3 cuts of its faces together."]}}